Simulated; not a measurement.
{"formula": "TiV4Ga", "space_group": "Cmmm", "property": "magnetic moments under pressure", "method": {"name": "r²SCAN, from cells of slightly less and more volume with the shape and atoms relaxed, at 0 K", "program": "dft", "known_error": "In our tests of r²SCAN on three strongly magnetic metals, the net moment's fall with pressure was within 12% of the measured one in two of them, but three times too small in YFe₂, and in 29 crystals whose d ln m/d ln V was 1 or more, another meta-GGA found no magnetic order in half, and typically differed by a factor of two in the rest."}, "notes": ["r²SCAN can give V, Cr or Mn moments that are too large, or that the real metal lacks, and may then make it far too soft. In one test, on ten metals in which a third or more of the atoms were of those elements and had at least 1 μB, three bulk moduli were 24 to 43% below the measured ones, and the rest within 18%.", "The remaining notes are on the crystal's structure and ground state.", "r²SCAN can give a metal moments that are too large, or that the real one lacks, and can choose the wrong order."], "values": {"log_moment_slope_with_log_volume": 4.02, "hydrostatic_bulk_modulus_GPa": 124}, "structure": {"cell": {"a": 4.419, "b": 9.009, "c": 4.378}, "sites": [["Ti", "2a", 0, 0, 0], ["V", "4i", 0, 0.3199, 0], ["V", "4j", 0, 0.1776, 0.5], ["Ga", "2c", 0.5, 0, 0.5]], "relaxed_in": "r²SCAN", "starting_structure": "a calculated one from the Alexandria database"}, "ground_state": {"method": "r²SCAN", "program": "dft", "energy_above_hull_meV_per_atom": 73, "magnetic_order": "antiferromagnetic"}, "notes_on_the_results": {"notes": ["With 2% less and more volume (steps of 0.02 in ln V), and the shape and atoms relaxed, in the same magnetic order, the pressure changes by +2.61 and −2.36 GPa, which is a bulk modulus of 124 GPa. Each 1% of volume changes a by 0.36%, b by 0.24% and c by 0.40%.", "The integral of the spin density's size, which is 1.02 μB per atom, changes by −8.06% when squeezed and by +8.02% when stretched, so d ln m/d ln V is 4.02."]}, "run_times": {"this_property": ["r²SCAN relaxation in a fixed cell, 6 runs (6 atoms, 1,024 k-points, spin-polarised): from 36 s to 2.6 min (both of those: 3 steps) on 16 vCPUs (Intel Xeon), summing to 6.5 min."]}}